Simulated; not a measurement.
{"formula": "K7O2BrCl2", "space_group": "I4/mmm", "property": "effective masses", "method": {"name": "r²SCAN+rVV10 without spin–orbit coupling or phonons, as the bare bands' conductivity masses, averaged over each edge's carriers at 300 K", "program": "The DFT code and BoltzTraP2 26.3.1"}, "notes": ["A carrier's mass is the harmonic mean over directions.", "The distance to the next band is the least at one k-point, among the states within 0.1 eV of the edge.", "Values are capped at 50 mₑ. A heavier mass is only rough, and the interpolation's noise can make it far too light.", "The remaining notes are on the crystal's structure and ground state.", "The gap in r²SCAN+rVV10 is typically 20 to 30% too narrow, by our tests."], "caution": "Some of these results are doubtful; see the notes after them.", "values": {"electron_mass_mₑ": 0.5, "electron_masses_by_direction_mₑ": {"in the ab plane": 0.47, "along c": 0.58}, "electron_density_of_states_mass_mₑ": 0.48, "effective_density_of_conduction_states_at_300_K_per_cm3": 8.4e+18, "conduction_bottom_at": "Γ", "distance_to_the_next_conduction_band_eV": 0.84, "hole_mass_mₑ": 1.8, "hole_masses_by_direction_mₑ": {"in the ab plane": 1.2, "along c": "over 50"}, "hole_density_of_states_mass_mₑ": 5.4, "effective_density_of_valence_states_at_300_K_per_cm3": 3.1e+20, "valence_top_at": "Γ", "distance_to_the_next_valence_band_eV": 0.0}, "structure": {"cell": {"a": 5.094, "c": 25.925}, "sites": [["K", "2a", 0, 0, 0], ["K", "4e", 0, 0, 0.1965], ["K", "8g", 0, 0.5, 0.0986], ["O", "4e", 0, 0, 0.1004], ["Br", "2b", 0, 0, 0.5], ["Cl", "4e", 0, 0, 0.317]], "relaxed_in": "r²SCAN+rVV10", "starting_structure": "a calculated one from the Alexandria database"}, "ground_state": {"method": "r²SCAN+rVV10", "program": "dft", "energy_above_hull_meV_per_atom": 21, "magnetic_order": "none"}, "notes_on_the_results": {"notes": ["Holes, whose edge lies at Γ: 1.23 mₑ in the ab plane and 230 along c, with a harmonic mean of 1.85. Their density-of-states mass, with all bands and valleys, is 5.35 mₑ. Two bands meet at the edge, to within 5 meV.", "The gap of these bands, 1.23 eV, is well under HSE06's with spin–orbit coupling, 2.15, so their edges may be other states than the real ones, or have other shapes."], "on_the_method": {"known_error": "These bands' gap is far from HSE06's, which our tests don't cover, and a light band's mass can then be off by a factor of two or more."}}, "run_times": {"this_property": ["r²SCAN+rVV10 single point with band energies, 2 runs (12 atoms, 25 k-points): 7 s (bands at 22 k-points) and 7 s (bands at 1 k-point) on 4 vCPUs.", "r²SCAN+rVV10 single point with band energies, 5 runs (12 atoms, 25 k-points): from 9 s (bands at 246 k-points) to 17 s (bands at 89 k-points) on 16 vCPUs, summing to 54 s.", "BoltzTraP2, band interpolation and Boltzmann transport (12 atoms, 6 bands, 503 irreducible k-points): 9 s on 4 vCPUs (AMD EPYC).", "Together these used 16 vCPU-minutes."]}}